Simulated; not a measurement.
{"formula": "CaCoRhB2", "space_group": "I-4m2", "property": "plasma frequency and Fermi velocity", "method": {"name": "r²SCAN", "program": "The DFT code and BoltzTraP2 26.3.1", "known_error": "In our tests on 28 metals, its plasma frequencies missed the measured ones by 13% in the median and were mostly too high, most of all in the magnets Fe and FeSn, at 1.7 and 2.6 times the measured."}, "notes": ["BoltzTraP2 interpolated the bands from 712 irreducible k-points. The sums over the Fermi surface are at 300 K, without spin–orbit coupling. The plasma frequency is Drude's, unscreened. All electrons are taken to have one mean free path λ, which isn't calculated. Correlations that make electrons heavier are left out.", "The remaining notes are on the crystal's structure and ground state.", "r²SCAN puts the magnetic metals Cr, Fe and Co too low in energy beside many of their compounds, so one that has been made can seem unstable, most of all where that element is among its competing phases."], "values": {"plasma_frequency_eV": 2.1, "rms_fermi_velocity_1e5_m_per_s": 4.08, "resistivity_times_mean_free_path_1e-16_ohm_m2": 48.9, "lowest_plasma_frequency_eV": 1.66, "highest_plasma_frequency_eV": 2.29, "resistivity_times_mean_free_path_along_best_axis_1e-16_ohm_m2": 42.4, "resistivity_times_mean_free_path_along_worst_axis_1e-16_ohm_m2": 70.4}, "structure": {"cell": {"a": 3.712, "c": 9.841}, "sites": [["Ca", "2a", 0, 0, 0], ["Co", "2c", 0, 0.5, 0.25], ["Rh", "2d", 0, 0.5, 0.75], ["B", "4e", 0, 0, 0.3343]], "relaxed_in": "r²SCAN", "starting_structure": "a calculated one from the Alexandria database"}, "ground_state": {"method": "r²SCAN", "program": "dft", "energy_above_hull_meV_per_atom": 71, "magnetic_order": "none"}, "notes_on_the_results": {"notes": ["The plasma frequency is 2.29 eV in the ab plane and 1.66 along c, with a root mean square of 2.10. On their own k-mesh, these sums have 0.14 states per eV and atom at the Fermi level.", "The resistivity times λ is 42.4 × 10⁻¹⁶ Ω m² in the ab plane and 70.4 along c, with a harmonic mean of 48.9."]}, "run_times": {"this_property": ["r²SCAN single point with band energies, 4 runs (5 atoms, 800 k-points): from 9 s (bands at 108 k-points) to 38 s (bands at 320 k-points) on 4 vCPUs, summing to 87 s.", "r²SCAN single point with band energies (5 atoms, 800 k-points, bands at 712 k-points): 15 s on 16 vCPUs (Intel Xeon).", "BoltzTraP2, band interpolation and Boltzmann transport, 3 runs (5 atoms, 3 bands): from 4 s (108 irreducible k-points) to 10 s (712 irreducible k-points) on 4 vCPUs (AMD EPYC), summing to 18 s.", "Together these used 11 vCPU-minutes."]}}